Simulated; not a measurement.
{"formula": "CaP6N12H4", "space_group": "Cmce", "property": "electric field gradients and quadrupole couplings", "method": {"name": "r²SCAN", "program": "dft", "known_error": "In our tests on 74 crystals, 83 quadrupole couplings of various elements lay typically 10% from the measured ones, and within 25% four times in five, though small ones can be far off."}, "notes": ["The gradients are for atoms at rest. Vzz is the tensor's principal value of largest size. A coupling is the size of eQVzz/h, for the isotope's tabulated quadrupole moment Q (Stone, IAEA, INDC(NDS)-0833, 2021). A site's number counts its element's sites in the structure's order.", "Our tests had no ²H, and no ¹⁴N in a molecule. Where water or a CH₃, NH₃ or NH₄ group turns, a measured coupling is an average, and can be far smaller.", "The remaining notes are on the crystal's structure and ground state.", "The gap in r²SCAN is typically 20 to 30% too narrow, by our tests."], "caution": "Some of these results are doubtful; see the notes after them.", "values": {"sites": {"Ca": {"Vzz_1e21_V_per_m2": -2.23, "asymmetry": 0.07, "isotope": "43Ca", "quadrupole_coupling_size_MHz": 2.2, "highest_NQR_line_MHz": 0.472}, "P1": {"Vzz_1e21_V_per_m2": -2.47, "asymmetry": 0.83}, "P2": {"Vzz_1e21_V_per_m2": 4.83, "asymmetry": 0.12}, "N1": {"Vzz_1e21_V_per_m2": 5.55, "asymmetry": 0.74, "Vzz_axis": "along a", "isotope": "14N", "quadrupole_coupling_size_MHz": 2.74, "highest_NQR_line_MHz": 2.57}, "N2": {"Vzz_1e21_V_per_m2": 6.04, "asymmetry": 0.1, "Vzz_axis": "at 24° to its shortest bond (to P)", "isotope": "14N", "quadrupole_coupling_size_MHz": 2.99, "highest_NQR_line_MHz": 2.32}, "N3": {"Vzz_1e21_V_per_m2": -9.27, "asymmetry": 0.06, "Vzz_axis": "at 87° to the line to its nearest atom, an H", "isotope": "14N", "quadrupole_coupling_size_MHz": 4.58, "highest_NQR_line_MHz": 3.5}, "N4": {"Vzz_1e21_V_per_m2": 5.59, "asymmetry": 0.56, "Vzz_axis": "at 27° to its shortest bond (to P)", "isotope": "14N", "quadrupole_coupling_size_MHz": 2.76, "highest_NQR_line_MHz": 2.46}, "H": {"Vzz_1e21_V_per_m2": 3.36, "asymmetry": 0.18, "isotope": "2H", "quadrupole_coupling_size_MHz": 0.232, "highest_NQR_line_MHz": 0.184}}}, "structure": {"cell": {"a": 8.618, "b": 4.91, "c": 22.331}, "sites": [["Ca", "4a", 0, 0, 0], ["P", "8f", 0, 0.0816, 0.2869], ["P", "16g", 0.164, 0.0051, 0.5936], ["N", "8f", 0, 0.0998, 0.4311], ["N", "8f", 0, 0.0968, 0.7725], ["N", "16g", 0.1501, 0.009, 0.3307], ["N", "16g", 0.1946, 0.185, 0.0728], ["H", "16g", 0.2548, 0.001, 0.6904]], "relaxed_in": "r²SCAN", "starting_structure": "a calculated one from the Materials Project"}, "ground_state": {"method": "r²SCAN", "program": "dft", "energy_above_hull_meV_per_atom": 0, "magnetic_order": "none"}, "notes_on_the_results": {"notes": ["By Löwdin's projections, N2's p orbital along the axis of Vzz holds 1.29 electrons, and the two across it 1.64 each on average; N3's p orbital along the axis of Vzz holds 1.79 electrons, and the two across it 1.36 each on average; N4's p orbital along the axis of Vzz holds 1.30 electrons, and the two across it 1.62 each on average. These counts move charge from anions to cations, so they compare only between sites with like neighbours, and to about 0.03 electron. In our tests such counts followed large changes of a gradient, but not always those of about 10%.", "Where the asymmetry is near 1, Vzz's sign and axis say little."]}, "run_times": {"this_property": ["r²SCAN single point with electric field gradients (46 atoms, 96 k-points): 15 s on 16 vCPUs (AMD EPYC).", "r²SCAN single point (46 atoms, 96 k-points): 18 s on 16 vCPUs (AMD EPYC).", "Together these used 8.8 vCPU-minutes."]}}